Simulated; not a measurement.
{"formula": "C15H12ClN5O", "space_group": "P2_1", "property": "band gap", "method": {"name": "HSE06, without phonons or spin–orbit coupling, but for the values that name the coupling", "program": "dft", "known_error": ""}, "notes": ["Coordinates of k are in the reciprocal axes of the conventional cell."], "values": {"band_gap_eV": 3.81, "gap_type": "indirect", "valence_top_at": "zone-boundary point k = (0.5, 0, −0.5)", "conduction_bottom_at": "zone-boundary point k = (0, 0, 0.5)", "least_direct_gap_eV": 3.89, "least_direct_gap_at": "zone-boundary point k = (0, 0, 0.5)", "band_gap_with_spin_orbit_eV": 3.81}, "structure": {"cell": {"a": 4.598, "b": 11.402, "c": 13.06, "beta": 95.18}, "sites": [["C", "2a", 0.0115, 0, 0.4704], ["C", "2a", 0.0019, 0.8729, 0.8362], ["C", "2a", 0.0301, 0.631, 0.6742], ["C", "2a", 0.0903, 0.0312, 0.3744], ["C", "2a", 0.1371, 0.3188, 0.0735], ["C", "2a", 0.1869, 0.5676, 0.4792], ["C", "2a", 0.2261, 0.7, 0.626], ["C", "2a", 0.2728, 0.5299, 0.3797], ["C", "2a", 0.2744, 0.7843, 0.0648], ["C", "2a", 0.3016, 0.668, 0.5293], ["C", "2a", 0.2741, 0.2866, 0.7829], ["C", "2a", 0.349, 0.8925, 0.1095], ["C", "2a", 0.3501, 0.1797, 0.8273], ["C", "2a", 0.4201, 0.6797, 0.0947], ["C", "2a", 0.4216, 0.391, 0.8144], ["H", "2a", 0.0254, 0.1542, 0.2494], ["H", "2a", 0.0982, 0.9213, 0.5083], ["H", "2a", 0.0945, 0.2913, 0.7232], ["H", "2a", 0.2229, 0.3894, 0.0282], ["H", "2a", 0.2428, 0.977, 0.3368], ["H", "2a", 0.238, 0.9731, 0.0851], ["H", "2a", 0.2355, 0.0996, 0.8043], ["H", "2a", 0.3208, 0.263, 0.1003], ["H", "2a", 0.3163, 0.7788, 0.6627], ["H", "2a", 0.4072, 0.4278, 0.2218], ["H", "2a", 0.3498, 0.4728, 0.7783], ["H", "2a", 0.493, 0.5501, 0.3594], ["O", "2a", 0.2656, 0.8675, 0.8291], ["N", "2a", 0.0708, 0.7499, 0.9889], ["N", "2a", 0.0922, 0.6334, 0.9721], ["N", "2a", 0.0894, 0.4708, 0.3203], ["N", "2a", 0.189, 0.4267, 0.2333], ["N", "2a", 0.2987, 0.5902, 0.0351], ["Cl", "2a", 0.4637, 0.2586, 0.5317]], "relaxed_in": "r²SCAN+rVV10", "starting_structure": "a measured one from the Crystallography Open Database"}, "ground_state": {"method": "r²SCAN+rVV10", "program": "dft", "energy_above_hull_meV_per_atom": 305, "band_gap_eV": 3.02, "magnetic_order": "none"}, "notes_on_the_results": {"notes": ["Spin–orbit coupling doesn't change the gap in r²SCAN on this structure, and so is taken not to change HSE06's.", "The remaining notes are on the crystal's structure and ground state.", "Its volume ends 6% smaller than in the measured structure from which it began. The calculation leaves out thermal and zero-point expansion."]}, "run_times": {"this_property": ["HSE06 single point with band energies (68 atoms, 8 k-points, bands at 4 k-points): 46 s on 32 vCPUs (Intel Xeon).", "r²SCAN single point, 2 runs (68 atoms): 22 s (20 k-points) and 37 s (56 k-points) on 16 vCPUs (Intel Xeon).", "r²SCAN single point with band energies, 2 runs (68 atoms, 20 k-points): 62 s (bands at 66 k-points) and 62 s (bands at 23 k-points) on 16 vCPUs (Intel Xeon).", "r²SCAN+SOC single point with band energies (68 atoms, 20 k-points, with a search for the band edges over many further k-points): 7.6 min on 16 vCPUs (Intel Xeon).", "Together these used 3.2 vCPU-hours.", "Of these, the runs added for a study of the band edges with spin–orbit coupling (methods run: r²SCAN, r²SCAN+SOC) used 2.8 vCPU-hours.", "A calculation may also rest on runs that weren't added for it."]}}